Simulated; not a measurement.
{"title": "A matched pair for the selective deposition of Ru: RuO₄, with pyrrole as the inhibitor, on Cu(111) and on SiO₂", "precursor": "RuO₄ [ruthenium tetroxide]", "inhibitor": "pyrrole", "co-reactant": "H₂ [hydrogen]", "series": ["Selective deposition: each precursor, after pyrrole, on two surfaces. The first is bare Cu(111), and the second is amorphous SiO₂ with 4.1 OH per nm²"], "method": "Plane-wave PAW DFT, on periodic slabs. Learned potentials quenched any glass and proposed the poses and paths, and r²SCAN+rVV10 refined the lowest, so it gives the structures, bond lengths and charges. The other functionals' energies are single points on those structures, with hybrids only where the slab has a gap. A lower pose or path may exist, and only a few sorts of first reaction were searched. On a layer those were up to three sorts at what is left of the surface, and one attack on the inhibitor.", "known_errors": "Such calculations failed our test of whether they predict a measured selectivity. A kinetic rule, which we fixed beforehand, turned their energies into a call of growth on one surface, on the other, or with no selectivity. It was right for 22 of 50 published cases (44%), where always saying “no selectivity” is right for 25. Of the 25 selective cases it got 6 and had 3 backwards, and it called 9 of the other 25 selective. Where all the functionals agreed it was right for 19 of 38. On 24 further cases it got 11, as does that same guess. This tests the slabs, the energies and that rule together, and says nothing of any one energy's accuracy. The simpler comparisons of rates that are given here weren't tested themselves, and neither they nor the methods' agreement should be read as a forecast of whether or where a film grows. Each surface is one small, ideal patch, which is taken to stay as it is. A rate is that of the most reactive site that was found, however scarce, so a face with few such sites can seem as reactive as one with many. Steps, grain boundaries, dirt, later reactions, the precursor's decomposition in the gas and the growth of nuclei are left out, so a ratio of first steps' rates isn't a film's selectivity. This method's transition states missed our check against measurements: r²SCAN+rVV10 put 18 of 19, mostly of small molecules on silicon and metals, lower against the gas than experiments do, and was off by 0.38 eV on average (76% of their mean size, or 3.7 decades in a rate at 250 °C), and rev-vdW-DF2 by 0.30 eV (59%). A second check judged r²SCAN+rVV10's mean errors by pass marks that we fixed beforehand. Its measurements are mostly of small molecules, and its desorptions mostly of weakly bound ones, near 200 K. The 55 free-energy barriers to desorption from metals were 22% off, mostly too high, which passes, but is no better than guessing one value for all (rev-vdW-DF2 was 30% off, mostly too low, and misses). Without Au and Ag r²SCAN+rVV10's error is 32%, which would miss. The 31 on bare oxides and graphite were 18% off, which passes (rev-vdW-DF2 was 29% off, and misses). The 20 prefactors of desorption were 1.5 decades off, mostly too high, which only just passes, but is no better than guessing one value for all. The 16 free-energy barriers to a first reaction on metals were 26% off, mostly too low, which misses (rev-vdW-DF2 was 26% off, mostly too low, and misses). The 14 free-energy barriers to a layer's decomposition on metals were 51% off, mostly too high, which misses, and is no better than guessing one value for all (rev-vdW-DF2 was 50% off, and misses). The worst was four times too high, in a perfect layer that left its fragments no free site, and 3 more layers gave no value. The 10 chances that a precursor reacts at a collision were 4.2 decades off, too high in 8, which misses, and is no better than guessing one value for all (rev-vdW-DF2 was 4.0 decades off, too high in 8, and misses). About half of those references are our estimates from the dose that saturates a face, whereas the calculation is for its best site. The 12 chances that H₂ or CH₄ reacts at a collision with a metal were 1.6 decades off, too high in 12, which passes (rev-vdW-DF2 was 1.0 decades off, too high in 10, and passes). The 43 full layers' densities were 27% off, which misses. On metals the outcome was right for 42 of 43 molecules that react on heating, and 18 of 27 that leave whole, which misses. Another 5 of its slowest cases hadn't ended. No rate was checked for a precursor of Mo, Ru or Hf, on a native oxide, or for any precursor on a layer. The SiO₂ slab isn't in its lowest form. The values here count from the slab as it was prepared, unless they say otherwise.", "definitions": "Energies are electronic ones, in eV, with no zero-point term. A binding energy, a top and a reaction energy count from the surface and the molecule apart, and are negative where they lie lower. A reaction's top is its highest saddle, or what stands in for one, and its products may lie higher still. Its barrier is that top above the whole molecule's bound state, as it's given. No barrier was searched between that state and the gas or a path's start, so the desorption barrier is taken as the binding's size. A reaction's values are those of the site where its path was followed, and its product may lie lower at another. A table of the fastest reaction's rates takes each method's own fastest at each temperature. But on a layer each reaction's way in from the gas was followed too, and gives the top where it's the harder step. A layer's loss counts from the intact layer, with any co-reactant apart. It's that of one of the better-held molecules, so a weaker one may go sooner, and the last ones later. A method that has no value for it is given r²SCAN+rVV10's in the fates. Those and the uptakes are a freshly dosed layer's, before any co-reactant. A star marks what is bound to the surface, and ·H a molecule or ligand that has taken up a hydrogen.", "rates": {"about": "Rates are by transition-state theory, from each named method's energies on r²SCAN+rVV10's structures, with a value for each temperature. The spread is the range of the methods' logarithms. rev-vdW-DF2 and optB88-vdW are close kin, so their agreement shows little. Gases are ideal, with their translation, rigid rotation, symmetry number and spin. Calculated vibrations are r²SCAN+rVV10's harmonic ones, of the whole molecule and of the surface's light atoms that it engages. A small imaginary one counts as real, and any under 50 cm⁻¹ is raised to that. Vibrations from the clean face are r²SCAN+rVV10's harmonic ones for the same sort of state without the inhibitor, so they leave out any entropy that crowding takes. Estimated vibrations come from a rule of ours, which turns a gas's rigid motions into soft vibrations and is fitted to calculated ones, so their prefactors are only typical ones. On 919 calculated states, most of them outside that fit, it misses the free energy's thermal part by 12% on average (about 13-fold in a rate at 280 °C), and by far more with bulky ligands, so it's shifted to match a like calculated state where there is one. Every site is taken to cover 0.2 nm², to match the calculated one, to ignore its neighbours and to trap each molecule that strikes it while it's empty. Desorption follows from that by detailed balance. “At once” marks a constant over kT/h, about 10¹³ s⁻¹, where this theory fails and no spread is given. A reaction's rate is how fast an unreacted site is converted for good, if that were its only reaction. A product can fall back until its by-product leaves, or until a further step uses it up, which is assumed to take a second. Only the time that a site spends unreacted is counted, so a rate can exceed that step's. A layer's group that leaves as a molecule counts as lost only once it's in the gas. An H atom that splits off an arriving molecule on a metal is assumed not to return. The rate includes the wait for a molecule, so it can't exceed the collisions, and methods that all reach that limit may still differ on the barrier. Tunnelling, other conformers and a weakly bound molecule's free gliding are left out, so the spread isn't the whole error. These are single steps on an ideal face, and not rates of growth.", "celsius": [150, 250, 350], "pressures_Pa": {"precursor": 10, "inhibitor": 100, "co-reactant": 100}}, "surfaces": {"Cu(111)": {"is": "bare Cu(111)", "work_function_eV": {"r²SCAN+rVV10": 4.93}}, "SiO₂": {"is": "amorphous SiO₂ with 4.1 OH per nm²", "note": "This is one patch of 1.5 nm² of one glass, whose sites differ from each other and from other patches'. It has strained small rings, and hollows about 5 Å deep.", "slab's_band_edges_from_the_vacuum_eV": {"r²SCAN+rVV10": {"highest_filled": -8.15, "lowest_empty": -1.93}, "HSE06-D3(BJ)": {"highest_filled": -9.09, "lowest_empty": -1.75}}}}, "precursor_on_the_clean_surfaces": {"Cu(111)": {"cell": "0.88 nm², 64 atoms before the gas, 4×4 k-points and 540 eV", "whole_molecule": {"held_by": "9 bonds between its O and the face's Cu and 1 bond between its Ru and the face's Cu", "shortest_distances_Å": {"its O to the face's Cu": 1.97, "its Ru to the face's Cu": 2.66}, "its_most_stretched_bond": "Ru–O, by 14%", "bader_charge_of_the_bound_molecule_e": -1.94, "binding_energy_eV": {"r²SCAN+rVV10": -3.62, "rev-vdW-DF2": -2.58, "optB88-vdW": -2.7, "spread": "1.04 eV (29%)"}, "vibrations": "calculated", "desorption": {"log10_prefactor_per_second_at_250_C": 16.9, "log10_rate_constant_per_second": {"r²SCAN+rVV10": [-25.5, -17.4, -11.9], "rev-vdW-DF2": [-13.1, -7.3, -3.5], "optB88-vdW": [-14.5, -8.4, -4.4], "spread": [12.4, 10.1, 8.4]}}}, "fastest_reaction_by_r²SCAN+rVV10_at_250_C": {"equation": "RuO₄ → RuO₃* + O*", "doubts": ["Some of these results are doubtful; see the notes after them."], "sort": "scission of its Ru–O bond", "lengths_at_its_top_Å": {"Ru–O, parting": 2.71}, "bader_charge_of_the_gas's_atoms_at_its_end_e": -2.28, "barrier_eV": {"r²SCAN+rVV10": 0.81, "rev-vdW-DF2": 0.79, "optB88-vdW": 0.8, "spread": "0.02 eV (2%)"}, "top_eV": {"r²SCAN+rVV10": -2.81, "rev-vdW-DF2": -1.79, "optB88-vdW": -1.9, "spread": "1.02 eV (36%)"}, "reaction_energy_eV": {"r²SCAN+rVV10": -3.31, "rev-vdW-DF2": -2.19, "optB88-vdW": -2.28, "spread": "1.12 eV (34%)"}, "vibrations": "calculated", "log10_prefactor_per_second_at_250_C": 13.0, "notes_on_the_results": {"doubts": ["By r²SCAN+rVV10 at 250 °C its product mostly falls back, so its rate rests on the assumed further step, and would be higher if that is quicker, as when its parts move apart on the metal or one of them desorbs.", "One of its bonds parts where no saddle was located, so its saddle is that of another stage.", "Its reaction energy is that of a lower form of the product, to which no way was calculated."]}}, "log10_rate_of_the_fastest_reaction_per_site_per_second": {"r²SCAN+rVV10": [-3.0, -2.3, -1.9], "rev-vdW-DF2": [-3.9, -3.1, -2.5], "optB88-vdW": [-4.2, -3.3, -2.7], "spread": [1.2, 1.0, 0.8]}}, "SiO₂": {"cell": "1.45 nm², 101 atoms before the gas, 1×1 k-points and 540 eV", "whole_molecule": {"held_by": "no bond or hydrogen bond, going by distances", "shortest_distances_Å": {"its Ru to the face's O": 3.24}, "bader_charge_of_the_bound_molecule_e": -0.02, "binding_energy_eV": {"r²SCAN+rVV10": -0.64, "rev-vdW-DF2": -0.49, "optB88-vdW": -0.7, "HSE06-D3(BJ)": -0.7, "ωB97M-V": -0.62, "spread": "0.21 eV (33%)"}, "vibrations": "calculated", "desorption": {"log10_prefactor_per_second_at_250_C": 15.2, "log10_rate_constant_per_second": {"r²SCAN+rVV10": [8.9, 10.1, 10.9], "rev-vdW-DF2": [10.6, 11.5, 12.1], "optB88-vdW": [8.2, 9.5, 10.4], "HSE06-D3(BJ)": [8.2, 9.6, 10.5], "ωB97M-V": [9.1, 10.3, 11.1], "spread": [2.4, 2.0, 1.7]}}}, "fastest_reaction_by_r²SCAN+rVV10_at_250_C": {"equation": "O–H* + RuO₄ → O–RuO₃(OH)*", "doubts": ["Some of these results are doubtful; see the notes after them."], "sort": "addition of the face's O–H to its oxo ligand", "lengths_at_its_top_Å": {"O–H, parting": 1.39, "H–O, forming": 1.07, "Ru–O, forming": 2.22}, "bader_charge_of_the_gas's_atoms_at_its_end_e": -0.1, "barrier_eV": {"r²SCAN+rVV10": 1.28, "rev-vdW-DF2": 1.2, "optB88-vdW": 1.24, "HSE06-D3(BJ)": 1.5, "ωB97M-V": 1.59, "spread": "0.39 eV (30%)"}, "top_eV": {"r²SCAN+rVV10": 0.64, "rev-vdW-DF2": 0.71, "optB88-vdW": 0.53, "HSE06-D3(BJ)": 0.81, "ωB97M-V": 0.97, "spread": "0.44 eV (69%)"}, "reaction_energy_eV": {"r²SCAN+rVV10": 0.51, "rev-vdW-DF2": 0.62, "optB88-vdW": 0.41, "HSE06-D3(BJ)": 0.64, "ωB97M-V": 0.67, "spread": "0.26 eV (51%)"}, "vibrations": "calculated", "log10_prefactor_per_second_at_250_C": 11.0, "notes_on_the_results": {"doubts": ["By r²SCAN+rVV10 at 250 °C its product mostly falls back, so its rate rests on the assumed further step, and would be higher if that is quicker."]}}, "log10_rate_of_the_fastest_reaction_per_site_per_second": {"r²SCAN+rVV10": [-19.1, -17.8, -16.9], "rev-vdW-DF2": [-20.4, -18.8, -17.7], "optB88-vdW": [-17.9, -16.8, -16.0], "HSE06-D3(BJ)": [-20.7, -19.1, -17.9], "ωB97M-V": [-21.1, -19.4, -18.2], "spread": [3.2, 2.6, 2.2]}}}, "inhibitor_on_the_clean_surfaces": {"Cu(111)": {"cell": "0.88 nm², 64 atoms before the gas, 4×4 k-points and 510 eV", "whole_molecule": {"held_by": "no bond or hydrogen bond, going by distances", "shortest_distances_Å": {"its C to the face's Cu": 2.63}, "bader_charge_of_the_bound_molecule_e": 0.1, "binding_energy_eV": {"r²SCAN+rVV10": -0.9, "rev-vdW-DF2": -0.64, "optB88-vdW": -0.7, "spread": "0.26 eV (29%)"}, "vibrations": "calculated", "desorption": {"log10_prefactor_per_second_at_250_C": 15.9, "log10_rate_constant_per_second": {"r²SCAN+rVV10": [6.4, 8.3, 9.5], "rev-vdW-DF2": [9.5, 10.7, 11.5], "optB88-vdW": [8.7, 10.1, 11.1], "spread": [3.1, 2.4, 2.0]}}}, "fastest_reaction_by_r²SCAN+rVV10_at_250_C": {"equation": "pyrrole → NC₄H₄* + H*, by N–H scission", "doubts": ["Some of these results are doubtful; see the notes after them."], "sort": "scission of its N–H bond", "lengths_at_its_top_Å": {"N–H, parting": 1.52}, "bader_charge_of_the_gas's_atoms_at_its_end_e": -0.76, "barrier_eV": {"r²SCAN+rVV10": 1.14, "rev-vdW-DF2": 1.24, "optB88-vdW": 1.34, "spread": "0.20 eV (18%)"}, "top_eV": {"r²SCAN+rVV10": 0.24, "rev-vdW-DF2": 0.59, "optB88-vdW": 0.64, "spread": "0.40 eV (167%)"}, "reaction_energy_eV": {"r²SCAN+rVV10": -0.85, "rev-vdW-DF2": -0.31, "optB88-vdW": -0.29, "spread": "0.56 eV (66%)"}, "vibrations": "calculated", "log10_prefactor_per_second_at_250_C": 12.6, "notes_on_the_results": {"doubts": ["By r²SCAN+rVV10 at 250 °C its H could return within a second, so its rate holds only if that H is carried off.", "Its reaction energy is that of a lower form of the product, to which no way was calculated."]}}, "log10_rate_of_the_fastest_reaction_per_site_per_second": {"r²SCAN+rVV10": [0.7, 0.9, 1.1], "rev-vdW-DF2": [-3.4, -2.4, -1.7], "optB88-vdW": [-4.0, -2.9, -2.1], "spread": [4.7, 3.8, 3.2]}, "other_reactions": [{"equation": "pyrrole → C₄H₄N* + H*, by C–H scission", "doubts": ["Some of these results are doubtful; see the notes after them."], "r²SCAN+rVV10": {"top_eV": 0.49, "reaction_energy_eV": -0.45}, "notes_on_the_results": {"doubts": ["Its reaction energy is that of a lower form of the product, to which no way was calculated."]}}]}, "SiO₂": {"cell": "1.45 nm², 101 atoms before the gas, 1×1 k-points and 540 eV", "whole_molecule": {"held_by": "1 hydrogen bond between its H and the face's O", "shortest_distances_Å": {"its H to the face's O": 1.99}, "bader_charge_of_the_bound_molecule_e": 0.05, "binding_energy_eV": {"r²SCAN+rVV10": -0.9, "rev-vdW-DF2": -0.86, "optB88-vdW": -1.03, "HSE06-D3(BJ)": -0.96, "ωB97M-V": -0.9, "spread": "0.17 eV (19%)"}, "vibrations": "calculated", "desorption": {"log10_prefactor_per_second_at_250_C": 16.2, "log10_rate_constant_per_second": {"r²SCAN+rVV10": [6.8, 8.6, 9.8], "rev-vdW-DF2": [7.3, 9.0, 10.1], "optB88-vdW": [5.2, 7.4, 8.8], "HSE06-D3(BJ)": [6.1, 8.0, 9.3], "ωB97M-V": [6.9, 8.7, 9.9], "spread": [2.1, 1.6, 1.3]}}}, "fastest_reaction_by_r²SCAN+rVV10_at_250_C": {"equation": "OH* + pyrrole → NC₄H₄* + H₂O", "doubts": ["Its top is the highest structure on the lowest way through all that DFT's search calculated, and may be no true saddle.", "Some of these results are doubtful; see the notes after them."], "sort": "condensation of its N–H with the face's O–H group", "lengths_at_its_top_Å": {"N–H, parting": 1.44, "Si–O, parting": 1.74, "H–O, forming": 1.1, "Si–N, forming": 2.23}, "barrier_eV": {"r²SCAN+rVV10": 1.71, "rev-vdW-DF2": 1.68, "optB88-vdW": 1.73, "HSE06-D3(BJ)": 1.79, "ωB97M-V": 1.8, "spread": "0.12 eV (7%)"}, "top_eV": {"r²SCAN+rVV10": 0.81, "rev-vdW-DF2": 0.81, "optB88-vdW": 0.69, "HSE06-D3(BJ)": 0.82, "ωB97M-V": 0.9, "spread": "0.21 eV (26%)"}, "vibrations": "calculated", "log10_prefactor_per_second_at_250_C": 11.6, "notes_on_the_results": {"doubts": ["An approximate top stands in for its transition state, so its rate is rough."]}}, "log10_rate_of_the_fastest_reaction_per_site_per_second": {"r²SCAN+rVV10": [-8.6, -6.9, -5.6], "rev-vdW-DF2": [-8.7, -6.9, -5.7], "optB88-vdW": [-7.7, -5.8, -4.7], "HSE06-D3(BJ)": [-8.9, -7.0, -5.8], "ωB97M-V": [-9.7, -7.7, -6.4], "spread": [2.0, 1.9, 1.7]}, "other_reactions": [{"equation": "pyrrole → NC₄H₄* + H*, by N–H scission, opening one of the face's Si–O bonds", "r²SCAN+rVV10": {"top_eV": 1.3, "reaction_energy_eV": -0.05}}]}}, "inhibitor_layers": {"Cu(111)": {"form": "a layer of C₄H₄N from pyrrole, held by N–Cu and C–Cu bonds (pyrrole → C₄H₄N* + ½ H₂)", "molecules_in_the_cell": 6, "molecules_per_nm2": 4.0, "height_Å": 3.9, "bonds_to_the_face": {"C–Cu": {"for_each_molecule": 1.2, "mean_Å": 2.24}, "N–Cu": {"for_each_molecule": 1.2, "mean_Å": 2.02}}, "share_of_the_face_hidden_from_above": 0.91, "widest_opening_from_above_Å": 2.5, "widest_opening_with_one_missing_Å": 2.8, "energy_of_adding_the_first_eV": {"r²SCAN+rVV10": -0.52, "rev-vdW-DF2": -0.14, "optB88-vdW": -0.16, "spread": "0.38 eV (73%)"}, "loss_by_H₂": {"equation": "C₄H₄N* + H₂ → pyrrole + H*", "doubts": ["Some of these results are doubtful; see the notes after them."], "top_eV": {"r²SCAN+rVV10": 0.73, "rev-vdW-DF2": 0.81, "optB88-vdW": 0.86, "spread": "0.13 eV (18%)"}, "reaction_energy_with_the_by_product_in_the_gas_eV": {"r²SCAN+rVV10": 0.36, "rev-vdW-DF2": 0.19, "optB88-vdW": 0.34, "spread": "0.17 eV (47%)"}, "the_same_with_the_product_settled_to_a_lower_form_which_the_rates_do_not_use_eV": {"r²SCAN+rVV10": 0.12, "rev-vdW-DF2": 0.02, "optB88-vdW": 0.2, "spread": "0.18 eV (150%)"}, "vibrations": "calculated", "log10_rate_per_molecule_per_second": {"r²SCAN+rVV10": [-5.1, -3.4, -2.3], "rev-vdW-DF2": [-6.1, -4.2, -2.9], "optB88-vdW": [-6.7, -4.7, -3.4], "spread": [1.6, 1.3, 1.1]}, "notes_on_the_results": {"doubts": ["The layer is crowded, in that its weakest molecule gains 0.3 eV less than a lone one in r²SCAN+rVV10. Any one molecule's loss can relieve that, so a fast loss may only thin the layer."]}}, "notes_on_the_results": {"doubts": ["At 200 °C, with the inhibitor at 100 Pa and what it gives off at 0.1 Pa, this layer's free energy is about 0.5 eV a cell above that of a layer of 3 molecules, by r²SCAN+rVV10 and a lone molecule's thermal terms. So it would fill only with more of the inhibitor, or less of that gas."]}}, "SiO₂": {"form": "a layer of C₄H₄N from pyrrole, held by N–Si bonds, in place of some of the face's OH (pyrrole + OH* → C₄H₄N* + H₂O)", "molecules_in_the_cell": 4, "molecules_per_nm2": 2.8, "height_Å": 2.8, "bonds_to_the_face": {"N–Si": {"for_each_molecule": 1.0, "mean_Å": 1.72}}, "share_of_the_face_hidden_from_above": 0.57, "widest_opening_from_above_Å": 4.4, "widest_opening_with_one_missing_Å": 6.9, "face's_protons_left_in_the_cell": {"O–H": 2}, "energy_of_adding_the_first_eV": {"r²SCAN+rVV10": 0.33, "rev-vdW-DF2": 0.31, "HSE06-D3(BJ)": 0.24, "ωB97M-V": 0.29}, "notes_on_the_results": {"doubts": ["By r²SCAN+rVV10 this form wouldn't be taken up in 100 s at 100 Pa and then stay for a second, between 100 and 300 °C, so the layer may not form.", "At 200 °C, with the inhibitor at 100 Pa and what it gives off at 0.1 Pa, this layer's free energy is about 1.1 eV a cell above that of the clean face, by r²SCAN+rVV10 and a lone molecule's thermal terms. So it would fill only with more of the inhibitor, or less of that gas."]}}}, "precursor_on_a_full_layer": {"Cu(111)": {"cell": "1.48 nm², with 162 atoms in the slab and its layer, 2×2 k-points and a cutoff of 540 eV", "not_searched": ["No further reaction was searched, since in the learned potential the precursor reacts freely with the face itself."], "whole_molecule": {"held_by": "bonding of its O to the face's Cu and bonding of its Ru to the face's Cu", "shortest_distances_Å": {"its O to the face's Cu": 1.94}, "height_of_its_Ru_above_the_undisturbed_layer's_highest_heavy_atom_Å": -1.7, "bader_charge_of_the_bound_molecule_e": -2.06, "binding_energy_eV": {"r²SCAN+rVV10": -3.3, "rev-vdW-DF2": -2.3, "optB88-vdW": -2.51, "spread": "1.00 eV (30%)"}, "vibrations": "estimated", "desorption": {"log10_prefactor_per_second_at_250_C": 17.0, "log10_rate_constant_per_second": {"r²SCAN+rVV10": [-22.2, -14.7, -9.6], "rev-vdW-DF2": [-10.3, -5.1, -1.5], "optB88-vdW": [-12.8, -7.1, -3.2], "spread": [11.9, 9.6, 8.1]}}}, "fastest_reaction_by_r²SCAN+rVV10_at_250_C": {"equation": "RuO₄ → RuO₃* + O*", "doubts": ["Some of these results are doubtful; see the notes after them."], "sort": "scission of its Ru–O bond", "lengths_at_its_top_Å": {"Ru–O, parting": 2.32}, "barrier_eV": {"r²SCAN+rVV10": 1.08, "rev-vdW-DF2": 1.16, "optB88-vdW": 1.18, "spread": "0.10 eV (9%)"}, "top_eV": {"r²SCAN+rVV10": -2.23, "rev-vdW-DF2": -1.15, "optB88-vdW": -1.34, "spread": "1.08 eV (48%)"}, "reaction_energy_eV": {"r²SCAN+rVV10": -2.74, "rev-vdW-DF2": -1.71, "optB88-vdW": -1.85, "spread": "1.03 eV (38%)"}, "vibrations": "from the clean face and estimated", "log10_prefactor_per_second_at_250_C": 13.2, "notes_on_the_results": {"doubts": ["By r²SCAN+rVV10 at 250 °C its product mostly falls back, so its rate rests on the assumed further step, and would be higher if that is quicker.", "The search moved inhibitors by up to 2.4 Å across the face, and the energies include that. No barrier to those moves was calculated, so the layer may block more than this shows."]}}, "log10_rate_of_the_fastest_reaction_per_site_per_second": {"r²SCAN+rVV10": [-6.6, -5.2, -4.2], "rev-vdW-DF2": [-7.0, -5.5, -4.5], "optB88-vdW": [-7.7, -6.1, -5.0], "spread": [1.1, 0.9, 0.8]}}, "SiO₂": "It wasn't calculated, since this layer isn't shown to stay at any of these temperatures, by any of the methods."}, "precursor_on_a_layer_with_one_molecule_missing": {"Cu(111)": {"cell": "1.48 nm², with 153 atoms in the slab and its layer, 2×2 k-points and a cutoff of 540 eV", "not_searched": ["No further reaction was searched, since in the learned potential the precursor reacts freely with the face itself."], "whole_molecule": {"held_by": "bonding of its O to the face's Cu and bonding of its Ru to the face's Cu", "shortest_distances_Å": {"its O to the face's Cu": 1.95}, "height_of_its_Ru_above_the_undisturbed_layer's_highest_heavy_atom_Å": -1.7, "bader_charge_of_the_bound_molecule_e": -2.03, "binding_energy_eV": {"r²SCAN+rVV10": -3.55, "rev-vdW-DF2": -2.56, "optB88-vdW": -2.76, "spread": "0.99 eV (28%)"}, "vibrations": "estimated", "desorption": {"log10_prefactor_per_second_at_250_C": 17.0, "log10_rate_constant_per_second": {"r²SCAN+rVV10": [-25.1, -17.1, -11.6], "rev-vdW-DF2": [-13.4, -7.6, -3.6], "optB88-vdW": [-15.8, -9.5, -5.2], "spread": [11.7, 9.5, 8.0]}}}, "fastest_reaction_by_r²SCAN+rVV10_at_250_C": {"equation": "RuO₄ → RuO₃* + O*", "doubts": ["Some of these results are doubtful; see the notes after them."], "sort": "scission of its Ru–O bond", "lengths_at_its_top_Å": {"Ru–O, parting": 2.86}, "barrier_eV": {"r²SCAN+rVV10": 1.02, "rev-vdW-DF2": 1.06, "optB88-vdW": 1.05, "spread": "0.04 eV (4%)"}, "top_eV": {"r²SCAN+rVV10": -2.53, "rev-vdW-DF2": -1.51, "optB88-vdW": -1.71, "spread": "1.02 eV (40%)"}, "reaction_energy_eV": {"r²SCAN+rVV10": -2.9, "rev-vdW-DF2": -1.93, "optB88-vdW": -2.09, "spread": "0.97 eV (33%)"}, "vibrations": "from the clean face and estimated", "log10_prefactor_per_second_at_250_C": 13.2, "notes_on_the_results": {"doubts": ["By r²SCAN+rVV10 at 250 °C its product mostly falls back, so its rate rests on the assumed further step, and would be higher if that is quicker, as when its parts move apart on the metal or one of them desorbs."]}}, "log10_rate_of_the_fastest_reaction_per_site_per_second": {"r²SCAN+rVV10": [-7.6, -6.0, -4.9], "rev-vdW-DF2": [-7.3, -5.8, -4.7], "optB88-vdW": [-7.9, -6.3, -5.1], "spread": [0.6, 0.5, 0.4]}}, "SiO₂": "It wasn't calculated, since this layer isn't shown to stay at any of these temperatures, by any of the methods."}, "comparison": {"about": "These are calculated steps on ideal slabs, and no forecast of whether or where a film grows, even where the methods agree. A rule that we built on such steps called 22 of 50 published cases of selective deposition rightly (44%), where always saying “no selectivity” gets 25. What follows comes from the same states as the rates above. The precursor's uptake is how often an empty site gains it for at least a second. Where the bound molecule stays that long, every collision is assumed to count, less any that a calculated saddle before that state turns back. Otherwise it's the collisions times the chance of its likeliest reaction that leaves its central atom there. It has a range where a product can fall back or carry that atom off, or where the whole molecule, if it ignored its neighbours, would fill most sites but leaves within a second, as the further step that uses that state up takes a second or no time. Where r²SCAN+rVV10 has a by-product leave within that second, its calculated exit is the further step, and gives no range. By our own criterion the inhibitor stays where a lone molecule takes the layer's form within 100 s at 100 Pa, and then can't return to the gas within a second. A form that loses an H to a metal, or an acidic one to a bare metallic nitride's N or a metal's adsorbed O (whose hop to the metal is assumed), stays instead unless it's over 0.2 eV uphill in free energy, with that H adsorbed or gone as H₂ at 0.1 Pa, and always where we lack the H's energy. The layer is then taken to be complete, unless heat removes one of its molecules, or takes one over the top of a scission on a metal (other than a β hydrogen's), within a second, which may only thin it, and the precursor then has no rate. Nor has it where a form that wouldn't last crosses such a top, or loses one of two fragments other than H, sooner than it returns to the gas. Otherwise, where no form stays the surface is taken to be clean, though a few molecules may still break there, and where only another form does, whose layer wasn't calculated, the precursor has no rate. A layer is full by our own cut-off on what a further molecule gains, and a missing molecule's site is as it was before the inhibitor came. Further bonds, cross-links and reactions of a molecule's leftover ligands are left out, and only a few sorts of loss were searched. A form that has given off a by-product is assumed not to return, though on a hydroxylated oxide it might, by taking a neighbouring OH's proton.", "the_inhibitor's_fate": {"Cu(111)": {"note": "These leave out its decomposition, which has no calculated rate.", "r²SCAN+rVV10": ["stays but may not fill its layer", "stays but may not fill its layer", "stays only if its by-product can't return"], "rev-vdW-DF2": ["doesn't stay", "doesn't stay", "doesn't stay"], "optB88-vdW": ["reacts too slowly to stay", "doesn't stay", "doesn't stay"]}, "SiO₂": {"r²SCAN+rVV10": ["reacts too slowly to stay", "reacts too slowly to stay", "reacts too slowly to stay"], "rev-vdW-DF2": ["reacts too slowly to stay", "reacts too slowly to stay", "reacts too slowly to stay"], "optB88-vdW": ["reacts too slowly to stay", "reacts too slowly to stay", "reacts too slowly to stay"], "HSE06-D3(BJ)": ["reacts too slowly to stay", "reacts too slowly to stay", "reacts too slowly to stay"], "ωB97M-V": ["reacts too slowly to stay", "reacts too slowly to stay", "reacts too slowly to stay"]}}, "log10_of_the_precursor's_uptake_on_Cu(111)_over_that_on_SiO₂": {"without the inhibitor": {"r²SCAN+rVV10": ["11.3 to 23.4", "10.0 to 22.0", "9.1 to 21.1"], "rev-vdW-DF2": ["12.2 to 24.7", "10.7 to 23.1", "9.6 to 21.9"], "optB88-vdW": ["10.1 to 22.2", "9.0 to 21.1", "8.2 to 20.3"], "spread": [2.5, 2.0, 1.6]}}, "at_250_C": {"the inhibitor": "By r²SCAN+rVV10, on Cu(111) the inhibitor stays but may not fill its layer, and on SiO₂ it reacts too slowly to stay. On Cu(111) the layer's form lasts only if the H that it loses is carried off. On Cu(111) the full layer's free energy is about 0.6 eV a cell above that of 3 of its 6 molecules, with its by-product at 0.1 Pa, so it may not fill. On Cu(111) no rate is given for the layer's loss by heat. On SiO₂ the inhibitor's own barrier is rough, as its top is no saddle. By rev-vdW-DF2 and optB88-vdW, on Cu(111) it doesn't stay.", "without the inhibitor": "By r²SCAN+rVV10, on Cu(111) the precursor binds by 3.6 eV and stays, and is assumed to be taken up at every collision, which is an upper limit, as any barrier on its way in is left out. On SiO₂ the precursor is taken up by reacting (O–H* + RuO₄ → O–RuO₃(OH)*), at under 10^-10 s⁻¹, or at about 10^-6 s⁻¹ if that product, which can fall back, is used up at once. Its calculated uptake is at least tenfold faster on Cu(111) by all 3 methods."}}, "run_times": {"about": "Measured hours of all the calculations that this pair draws on, most of which other records share. A card is a GPU.", "programs": ["dft", "dft", "PET-MAD-S 1.6.0", "dft-python", "simple-dftd3 1.7"], "r²SCAN+rVV10": {"core_hours": 1286.29}, "rev-vdW-DF2": {"core_hours": 125.2}, "optB88-vdW": {"core_hours": 118.27}, "HSE06-D3(BJ)": {"core_hours": 9.5, "card_hours": 0.09}, "ωB97M-V": {"core_hours": 13.71, "card_hours": 0.15}, "searches, and other runs": {"core_hours": 399.96, "card_hours": 0.21}}}